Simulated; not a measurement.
{"formula": "ScBO3", "space_group": "R-3c", "property": "point defect", "of": {"defect": "Fe on Sc's site"}, "method": {"name": "r²SCAN supercell at one k-point, searched from several starting structures in PBEsol, corrected for its size, and set against HSE06's band edges", "program": "VASP 6.6.1, with our DFT code for the band edges and the permittivity, and pydefect 0.10.1 for the correction", "known_error": "Twenty-nine levels of Ti to Cu, nearly all in tetrahedral semiconductors, were 0.2 eV from measured ones on average, but both in gaps of over 3.5 eV were 0.8 too high; formation energies were 0.5 eV off for Schottky and Frenkel pairs, nearly all in halides, and a like calculation of neutral oxygen vacancies was 0.8 eV off."}, "notes": ["Charges from +3 to −3 were calculated, in a supercell of 80 atoms whose images lie 9.5 Å apart. There, at one mean-value k-point, away from Γ, VASP relaxed 31 defect structures with PBEsol, and then, with r²SCAN, the best at each charge that the defect held. A relaxation stops, often at its first step in the second functional, once it is predicted to gain under 4 meV more in the first or 8 meV in the second, and that gain is counted. One that runs out of steps may have up to 50 meV left. The size correction (after Kumagai and Oba) uses a static permittivity of 12.6 to 13.4 by axis.", "Only the nearest neighbours are listed, so longer bonds may be left out.", "The remaining notes are on the crystal's structure and ground state.", "The gap in r²SCAN is typically 20 to 30% too narrow, by our tests."], "caution": "Some of these results are doubtful; see the notes after them.", "values": {"stable_charges": null, "transition_levels": null, "formation_energy_with_fermi_level_at_valence_band_top_eV": null, "formation_energy_with_fermi_level_in_mid_gap_eV": null}, "structure": {"cell": {"a": 4.763, "c": 15.302}, "sites": [["Sc", "6b", 0, 0, 0], ["B", "6a", 0, 0, 0.25], ["O", "18e", 0.2893, 0, 0.25]], "relaxed_in": "r²SCAN", "starting_structure": "a measured one from the Crystallography Open Database"}, "ground_state": {"method": "r²SCAN", "program": "our DFT code", "energy_above_hull_meV_per_atom": 0, "magnetic_order": "none"}, "notes_on_the_results": {"notes": ["The band edges are HSE06's, by our DFT code, 6.3 eV apart. Aligned by the mean electrostatic potential, HSE06's valence-band top lies 0.82 eV below r²SCAN's, and its conduction-band bottom 0.64 eV above r²SCAN's, whose gap is 4.84 eV with the supercell's settings. Unless it is said below, a deep level stays put while those edges move, so its depth changes by that edge's shift.", "The defect's levels aren't settled, since at a charge of −3 a run didn't finish or didn't settle.", "The study goes on without counting those runs of the defect, so none of the numbers below is settled. That leaves no calculated state at a charge of −3, though one there may be stable. It may lie far lower, so any formation energy below may be far too high, and any charge beyond those that were calculated is a guess. As the Fermi level rises through the gap, the defect's charge goes from +2 to +1, then 0, then −1. (+2/+1) lies 0.95 eV above the valence-band top and 5.35 eV below the conduction-band bottom. (+1/0) lies 1.07 eV above the valence-band top and 5.22 eV below the conduction-band bottom. (0/−1) lies 3.74 eV above the valence-band top and 2.55 eV below the conduction-band bottom.", "At a charge of −1, with four unpaired electrons and 94% of the atoms' spin on one Fe, it has 6 O at 2.13 to 2.16 Å, where Sc had 6 O at 2.13 Å. At a charge of 0, with five unpaired electrons and 86% of the atoms' spin on one Fe, it has 6 O at 2.05 Å, where Sc had 6 O at 2.13 Å. At a charge of +1, with four unpaired electrons and 88% of the atoms' spin on one Fe, it has 6 O at 1.91 to 2.04 Å, where Sc had 6 O at 2.13 Å. At a charge of +2, with three unpaired electrons and 86% of the atoms' spin on one Fe, it has 6 O at 1.92 Å, where Sc had 6 O at 2.13 Å.", "Formation energy, not settled: 0.41 eV with the Fermi level in mid-gap (−1.62 eV at the valence-band top and −2.15 eV at the conduction-band bottom), under the conditions of growth that favour the defect most, with chemical potentials, counted from the elements at 0 K, of −2.57 eV for Fe and −8.22 eV for Sc, in equilibrium with solid Sc₃B₅O₁₂ from the Materials Project and solid Fe₂O₃ from the Materials Project. Where the energy is below zero, the defect would form until it had moved the Fermi level.", "At a charge of −1 the defect can capture a hole from the valence-band top, which frees 3.74 eV. Its luminescence isn't settled, since its levels aren't, so these numbers are only for information. The atoms then move, by 1.2 amu^½ Å in mass-weighted distance, and give 0.94 eV to phonons, so the emission peaks at 2.81 eV. Of that relaxation, 0.41 eV is the correction for the cell's size, mostly for the ions' polarisation beyond it. The motion and its forces are only those within the cell. By the forces that set off that motion, the phonons' mean energy is 87 meV, and so the Huang–Rhys factor is 11. That makes the band 0.67 eV wide at half its height in the cold, and 0.69 eV at 300 K. The two states' parabolas cross 2.1 eV up, which is the classical barrier to capture without light. Any error in HSE06's gap passes into these energies.", "At a charge of −3 at least one starting structure didn't settle, or rearranged the whole cell, and is left out. Where Fe has a partly filled d or f shell, its levels are less sure, since r²SCAN misplaces such a shell."]}, "run_times": {"this_property": ["Our DFT code, r²SCAN single point (10 atoms, 108 k-points): 5 s on 4 vCPUs (AMD EPYC).", "Our DFT code, HSE06 single point with band energies (10 atoms, 4×4×4 k-mesh, bands at 1 k-point): 11 s on 16 vCPUs (AMD EPYC).", "Our DFT code, r²SCAN single point with band energies (10 atoms, 196 k-points, bands at 4 k-points): 7 s on 4 vCPUs (AMD EPYC).", "Our DFT code, r²SCAN DFPT Γ-point phonons, permittivity and Born charges with their ground state (10 atoms, 108 k-points, further k-points of its own for the field's response): 11 s on 16 vCPUs (AMD EPYC).", "pydefect, finite-size charge corrections, 33 runs: 2 to 4 s each on 4 vCPUs, summing to 89 s.", "Its runs, timed or not, include those on the perfect crystal, and any on an element, but not those behind its hull of competing phases."]}}